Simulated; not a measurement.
{"material": "amorphous Si₄₁C₂₅B₂₃H₁₁ at 2.275 g/cm³", "family": "covalent amorphous films", "design": {"base": "Si", "second": "B", "second_percent": 23, "third": "C", "third_percent": 25, "fourth": "H", "fourth_percent": 11, "packing": 94}, "nominal_atomic_percent": {"B": 23.0, "C": 25.0, "H": 11.0, "Si": 41.0}, "method": "One cell of this glass, which learned potentials quenched from the melt and DFT then relaxed. One cell's values scatter about the glass's. Springs hindered gas molecules from forming while it was hot, and where there is Si they also hinder any O from bonding to C or H. The density is an input. So fast a quench leaves far more dangling bonds than a real film has, and the composition may really crystallise or unmix. VASP then calculated the cells in r²SCAN+rVV10 at one k-point, without spin. A cell counts as relaxed if no force is over 0.15 eV/Å. A learned potential proposes how the ions follow a strain or a field, and directions in which it slides are pinned. That can leave one cell's modulus a fifth too high. The moduli are Voigt's averages, an upper bound. Neighbours are counted within 0.4 Å of the sum of their covalent radii but not across four-membered rings, and their means are over the atoms other than hydrogen. The mean bond length averages each kind of bond's median, and leaves out bonds to hydrogen. The formation energy is from the elements' crystals and molecules, whose runs had their own cutoff and k-meshes, with no correction. The electrons' responses are plain r²SCAN's. The spectrum is of independent electrons on a finer mesh, with the empty bands raised by HSE06's shift. The index is at 633 nm, from ε∞ in a finite field, with that spectrum's dispersion. A defect's absorption can pull a cell's index below √ε∞.", "check_against_measurements": {"summary": "Against measurements on deposited films, at their measured densities, this method's mean error, and its root-mean-square error in a change, were: Young's modulus 15% high and 31% (9 cases, and 4 with no value); index 31% high and 76% (10 cases, and 7 with no value); dielectric constant κ 4% low and 23% (13 cases, and 1 with no value). Over amorphous materials of all sorts, they were 1% high and 2% for 50 bond lengths, and 1% high and 13% for 53 coordination numbers. The index did no better than predicting no change. No formation energy or thermal conductivity was compared.", "properties": {"Young's modulus": {"bar": "missed, with an error in a change of 31%, against a bar of 22% and 143% for predicting no change", "least_change_taken_as_resolved": "37%"}, "dielectric constant κ": {"bar": "missed, with an error in a change of 23%, against a bar of 15% and 40% for predicting no change", "least_change_taken_as_resolved": "27%"}, "mean bond length": {"bar": "missed, with an error in a change of 2.7% among films, against a bar of 2% and 22% for predicting no change", "least_change_taken_as_resolved": "4%"}, "mean coordination number": {"bar": "missed, with an error in a change of 13% (15% among films), against a bar of 10% and 69% for predicting no change", "least_change_taken_as_resolved": "17%"}}, "failed": {"refractive index": "an error in a change of 76%, against a bar of 3.5% and 18% for predicting no change"}}, "atoms_in_the_cell": {"B": 26, "C": 28, "H": 12, "Si": 45}, "density_g_per_cm3": 2.275, "youngs_modulus_gpa": 152.322, "mean_coordination": 3.838, "mean_bond_length_angstrom": 1.957, "formation_energy_ev_per_atom": 0.247, "pressure_gpa": -2.364, "bulk_modulus_gpa": 95.333, "shear_modulus_gpa": 61.734, "failures": [], "structure_from_the_learned_potential": {"cubic_cell_side_angstrom": 11.139, "positions_angstrom": {"B": [[0.845, 0.735, 2.867], [5.703, 6.527, 9.633], [9.347, 3.046, 0.269], [3.858, 6.797, 7.552], [3.049, 4.518, 1.925], [7.006, 6.778, 0.937], [9.326, 2.894, 1.932], [8.084, 4.406, 0.36], [5.774, 8.503, 8.74], [3.323, 9.644, 2.545], [0.365, 1.636, 10.295], [4.977, 4.35, 9.031], [7.074, 9.383, 4.216], [8.812, 6.04, 5.231], [8.847, 2.266, 9.845], [7.891, 4.114, 6.559], [8.706, 5.396, 2.565], [10.948, 3.718, 9.08], [1.636, 7.39, 8.648], [7.652, 3.044, 10.715], [2.441, 4.983, 4.494], [4.332, 6.515, 4.98], [5.834, 9.687, 10.038], [2.216, 8.572, 9.613], [10.922, 7.925, 4.059], [6.932, 0.366, 1.491]], "C": [[4.065, 4.417, 10.315], [4.192, 3.415, 8.044], [5.701, 6.817, 0.006], [0.042, 7.884, 5.614], [7.295, 8.179, 1.627], [4.269, 8.613, 1.98], [5.452, 3.16, 5.079], [7.927, 5.555, 1.237], [5.302, 6.705, 3.755], [2.385, 4.176, 5.86], [2.304, 4.07, 3.2], [6.244, 5.327, 8.772], [1.856, 1.82, 9.829], [3.518, 7.753, 10.015], [2.848, 5.978, 1.394], [10.385, 2.744, 10.216], [4.721, 6.067, 6.446], [2.8, 6.577, 4.449], [10.336, 8.977, 3.025], [8.481, 6.427, 3.738], [7.538, 5.467, 5.907], [9.56, 4.057, 2.92], [6.876, 8.119, 7.608], [1.162, 4.45, 8.839], [6.198, 3.858, 3.887], [2.295, 6.856, 7.366], [4.525, 7.452, 8.855], [1.693, 9.992, 9.759]], "H": [[3.211, 9.737, 3.745], [0.145, 6.911, 3.533], [10.597, 4.406, 2.838], [5.547, 3.897, 3.005], [7.043, 3.222, 3.601], [2.467, 3.029, 3.458], [4.084, 1.746, 3.1], [0.092, 5.84, 1.717], [5.125, 9.65, 6.293], [9.441, 3.788, 3.972], [0.53, 1.858, 2.576], [1.233, 4.124, 2.944]], "Si": [[8.985, 9.83, 10.038], [10.5, 6.188, 6.35], [1.177, 1.418, 8.057], [1.412, 5.198, 7.106], [4.794, 8.478, 0.146], [4.241, 4.175, 6.308], [6.711, 2.508, 6.377], [5.072, 0.416, 9.902], [7.212, 9.757, 0.484], [2.374, 10.021, 5.954], [6.435, 6.29, 7.137], [3.885, 6.145, 11.015], [1.065, 6.605, 0.919], [5.042, 1.723, 7.908], [9.604, 6.204, 8.77], [10.082, 1.462, 7.405], [6.594, 9.403, 6.169], [6.627, 0.044, 3.441], [8.452, 8.27, 3.134], [9.809, 11.083, 5.634], [2.702, 3.47, 9.328], [0.594, 6.091, 9.756], [6.104, 1.873, 0.369], [8.493, 0.581, 8.821], [9.487, 3.736, 7.619], [6.761, 5.633, 4.173], [7.657, 0.362, 6.603], [5.89, 8.355, 2.964], [3.811, 0.689, 6.138], [1.161, 10.23, 7.95], [8.681, 8.311, 8.274], [1.146, 0.589, 4.8], [3.642, 6.962, 2.781], [4.931, 1.488, 4.311], [1.932, 7.693, 5.711], [0.422, 8.937, 1.501], [2.733, 0.277, 10.485], [2.041, 10.867, 1.663], [8.617, 1.052, 2.29], [10.26, 10.855, 3.289], [4.368, 3.491, 0.756], [2.041, 2.313, 6.091], [0.092, 10.496, 10.712], [10.442, 9.147, 6.831], [7.843, 4.553, 9.274]]}}, "structure_relaxed_by_dft": {"cubic_cell_side_angstrom": 11.139, "positions_angstrom": {"B": [[0.812, 0.745, 2.862], [5.707, 6.526, 9.645], [9.422, 2.953, 0.196], [3.89, 6.808, 7.544], [2.969, 4.543, 1.928], [6.969, 6.808, 0.945], [9.272, 2.772, 1.837], [7.848, 4.466, 0.42], [5.807, 8.504, 8.74], [3.347, 9.673, 2.587], [0.392, 1.666, 10.299], [5.0, 4.361, 9.052], [7.094, 9.36, 4.242], [8.887, 5.968, 5.232], [8.769, 2.502, 9.626], [7.918, 4.067, 6.612], [8.672, 5.363, 2.578], [10.995, 3.833, 9.1], [1.63, 7.439, 8.61], [7.667, 3.069, 10.827], [2.438, 4.994, 4.499], [4.371, 6.528, 4.977], [5.851, 9.688, 10.055], [2.225, 8.616, 9.57], [10.953, 7.915, 4.068], [6.858, 0.346, 1.518]], "C": [[4.107, 4.424, 10.349], [4.214, 3.429, 8.066], [5.69, 6.846, 0.009], [0.042, 7.854, 5.628], [7.304, 8.194, 1.622], [4.264, 8.612, 1.982], [5.472, 3.161, 5.073], [7.849, 5.589, 1.292], [5.335, 6.702, 3.757], [2.424, 4.177, 5.856], [2.219, 4.112, 3.191], [6.268, 5.329, 8.781], [1.886, 1.834, 9.827], [3.507, 7.774, 10.002], [2.837, 5.992, 1.379], [10.464, 2.835, 10.212], [4.752, 6.076, 6.434], [2.837, 6.571, 4.448], [10.342, 8.952, 3.028], [8.524, 6.395, 3.758], [7.609, 5.406, 5.911], [9.469, 3.975, 2.829], [6.911, 8.103, 7.61], [1.232, 4.5, 8.855], [6.197, 3.853, 3.861], [2.334, 6.882, 7.354], [4.556, 7.46, 8.839], [1.746, 10.036, 9.808]], "H": [[3.219, 9.671, 3.796], [0.225, 6.917, 3.529], [10.508, 4.32, 2.685], [5.51, 3.931, 2.994], [7.023, 3.209, 3.527], [2.247, 3.047, 3.426], [3.999, 1.768, 3.154], [0.083, 5.847, 1.702], [5.081, 9.559, 6.288], [9.411, 3.683, 3.89], [0.472, 1.861, 2.544], [1.154, 4.369, 3.015]], "Si": [[9.005, 9.891, 10.034], [10.555, 6.142, 6.357], [1.268, 1.352, 8.058], [1.471, 5.213, 7.11], [4.748, 8.527, 0.133], [4.269, 4.185, 6.316], [6.695, 2.478, 6.402], [5.085, 0.418, 9.904], [7.266, 9.748, 0.473], [2.364, 10.026, 5.949], [6.469, 6.268, 7.121], [3.869, 6.182, 10.99], [1.048, 6.655, 0.923], [5.015, 1.71, 7.911], [9.641, 6.177, 8.705], [10.175, 1.298, 7.455], [6.573, 9.391, 6.2], [6.513, 11.089, 3.428], [8.476, 8.241, 3.13], [9.773, 11.052, 5.636], [2.725, 3.478, 9.327], [0.617, 6.137, 9.747], [6.108, 1.847, 0.384], [8.421, 0.67, 8.827], [9.467, 3.548, 7.755], [6.797, 5.62, 4.184], [7.635, 0.34, 6.62], [5.891, 8.346, 2.936], [3.778, 0.71, 6.15], [1.215, 10.137, 7.979], [8.715, 8.31, 8.306], [1.144, 0.612, 4.786], [3.669, 6.963, 2.781], [4.892, 1.487, 4.321], [1.955, 7.696, 5.697], [0.434, 8.998, 1.469], [2.778, 0.315, 10.549], [2.083, 10.882, 1.712], [8.611, 0.931, 2.199], [10.249, 10.831, 3.292], [4.345, 3.459, 0.757], [2.024, 2.322, 6.079], [0.086, 10.554, 10.678], [10.459, 9.138, 6.859], [7.87, 4.608, 9.376]]}}, "run_times": ["melt and quenches on learned NEPs in LAMMPS, and an anneal on PET-MAD-S 1.6, 6 runs (105 to 111 atoms): 5,521 to 6,223 s each on 4 vCPUs (AMD EPYC).", "r²SCAN+rVV10 relaxation in VASP, 6 runs (105 to 111 atoms): 576 to 1,477 s each on 16 vCPUs (AMD EPYC, Intel Xeon).", "r²SCAN response to a field in VASP, with no result, 2 runs: 66 to 1,960 s each on 16 vCPUs (AMD EPYC, Intel Xeon).", "r²SCAN+rVV10 elastic constants in VASP, 6 runs (105 to 111 atoms): 610 to 1,596 s each on 16 vCPUs (AMD EPYC, Intel Xeon).", "HSE06 levels in VASP, 4 runs (107 to 110 atoms): 61 to 117 s each on 16 vCPUs (AMD EPYC).", "r²SCAN optical spectrum in VASP, 4 runs (107 to 110 atoms): 255 to 854 s each on 16 vCPUs (AMD EPYC, Intel Xeon).", "r²SCAN response to a field in VASP, 2 runs (107 atoms): 747 to 889 s each on 16 vCPUs (AMD EPYC).", "r²SCAN+rVV10 force constants in VASP, 2 runs (107 atoms): 607 to 961 s each on 16 vCPUs (AMD EPYC)."]}